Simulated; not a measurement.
{"formula": "Re3P4", "space_group": "C2/m", "property": "electric field gradients and quadrupole couplings", "method": {"name": "r²SCAN", "program": "dft", "known_error": "In our tests on 74 crystals, 83 quadrupole couplings of various elements lay typically 10% from the measured ones, and within 25% four times in five, though small ones can be far off."}, "notes": ["The gradients are for atoms at rest. Vzz is the tensor's principal value of largest size. A coupling is the size of eQVzz/h, for the isotope's tabulated quadrupole moment Q (Stone, IAEA, INDC(NDS)-0833, 2021). A site's number counts its element's sites in the structure's order. The gradients are calculated with harder PAW data than usual, which can change the gradients at elements other than Re by about a tenth.", "Spin–orbit coupling is left out, which can move the gradients at and beside Re. In our tests it moved some heavy elements' by next to nothing, and Bi's in Bi₂Se₃ by over half."], "caution": "Some of these results are doubtful; see the notes after them.", "structure": {"cell": {"a": 12.188, "b": 3.031, "c": 6.039, "beta": 113.85}, "sites": [["Re", "2a", 0, 0, 0], ["Re", "4i", 0.2637, 0, 0.3189], ["P", "4i", 0.086, 0, 0.4363], ["P", "4i", 0.3512, 0, 0.0235]], "relaxed_in": "r²SCAN", "starting_structure": "a calculated one from the Materials Project"}, "values": {"sites": {"Re1": {"Vzz_1e21_V_per_m2": 13.8, "asymmetry": 0.79, "Vzz_axis": "along b", "isotope": "187Re", "quadrupole_coupling_size_MHz": 649, "highest_NQR_line_MHz": 178}, "Re2": {"Vzz_1e21_V_per_m2": 18.5, "asymmetry": 0.57, "Vzz_axis": "along b", "isotope": "187Re", "quadrupole_coupling_size_MHz": 868, "highest_NQR_line_MHz": 247}, "P1": {"Vzz_1e21_V_per_m2": -4.8, "asymmetry": 0.53}, "P2": {"Vzz_1e21_V_per_m2": -4.78, "asymmetry": 0.32}}}, "ground_state": {"method": "r²SCAN", "program": "dft", "energy_above_hull_meV_per_atom": 0, "magnetic_order": "none"}, "notes_on_the_results": {"notes": ["By Löwdin's projections, Re1's d orbitals hold 6.26 electrons, and dxy + dx²−y² − (dxz + dyz)/2 − dz² is +0.13, with z along the axis of Vzz; Re2's d orbitals hold 6.12 electrons, and dxy + dx²−y² − (dxz + dyz)/2 − dz² is +0.16, with z along the axis of Vzz. These counts move charge from anions to cations, so they compare only between sites with like neighbours, and to about 0.03 electron. A positive imbalance makes Vzz more positive, but uneven p orbitals, which aren't counted, often outweigh it.", "At P1 and P2, a coarser mesh of k-points may change the gradient by up to a quarter, or by 0.04 × 10²¹ V/m² where it is small."]}, "run_times": {"this_property": ["r²SCAN single point with electric field gradients, 2 runs (7 atoms, 800 eV cutoff): 34 s (2,112 k-points) and 67 s (4,200 k-points) on 16 vCPUs (AMD EPYC).", "r²SCAN single point (7 atoms, 864 k-points): 27 s on 4 vCPUs (AMD EPYC).", "Together these used 29 vCPU-minutes."]}}